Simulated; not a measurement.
{"formula": "Sr2MgRh4Ga3", "space_group": "P-4m2", "property": "Bader charges", "method": {"name": "r²SCAN, with Bader's analysis of the density", "program": "our DFT code", "known_error": "In our tests on over 100 crystals, our DFT code's and VASP's mean charges of an element differed by 0.01 e in the median, and by about 0.3 e at most, in perchlorates, where our DFT code's match a calculation with all the electrons."}, "notes": ["Sites are numbered by element in the order of the structure's list, and are given only where an element's atoms differ by 0.05 e or more.", "A Bader charge is not an oxidation state: in a salt it's usually smaller, and in an alloy it also counts how the atoms share the space.", "Our own script averages the atoms' charges, and gives any maximum of the density on a bond between two like atoms of a non-metal or metalloid to those atoms.", "Electrons between the atoms, as in an electride, count as an atom's unless the density has a maximum there."], "structure": {"cell": {"a": 4.34, "c": 10.234}, "sites": [["Sr", "2g", 0, 0.5, 0.262], ["Mg", "1a", 0, 0, 0], ["Rh", "1c", 0.5, 0.5, 0.5], ["Rh", "1d", 0, 0, 0.5], ["Rh", "2g", 0, 0.5, 0.8668], ["Ga", "1b", 0.5, 0.5, 0], ["Ga", "2g", 0, 0.5, 0.6183]], "relaxed_in": "r²SCAN", "starting_structure": "a calculated one from the Alexandria database"}, "values": {"mean_charges_e": {"Sr": 1.39, "Mg": 1.49, "Rh": -1.18, "Ga": 0.15}, "charges_of_unlike_sites_e": {"Rh1": -0.79, "Rh2": -0.79, "Rh3": -1.56, "Ga1": 0.04, "Ga2": 0.21}, "mean_basin_volumes_Å3": {"Sr": 18.0, "Mg": 6.5, "Rh": 25.1, "Ga": 16.7}}, "ground_state": {"method": "r²SCAN", "program": "our DFT code", "energy_above_hull_meV_per_atom": 50, "magnetic_order": "none"}, "run_times": {"this_property": ["Our DFT code, r²SCAN single point with Bader charges (10 atoms, 486 k-points): 39 s on 4 vCPUs (AMD EPYC)."]}}